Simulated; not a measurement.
{"formula": "Fe5Co3", "space_group": "Cmmm", "property": "magnetic moments under pressure", "method": {"name": "r²SCAN, from cells of slightly less and more volume with the shape and atoms relaxed, at 0 K", "program": "dft", "known_error": "In our tests of r²SCAN on three strongly magnetic metals, the net moment's fall with pressure was within 12% of the measured one in two of them, but three times too small in YFe₂, and in 29 crystals whose d ln m/d ln V was 1 or more, another meta-GGA found no magnetic order in half, and typically differed by a factor of two in the rest."}, "notes": ["The remaining notes are on the crystal's structure and ground state.", "r²SCAN can give a metal moments that are too large, or that the real one lacks, and can choose the wrong order."], "values": {"log_moment_slope_with_log_volume": 0.39, "hydrostatic_bulk_modulus_GPa": 202}, "structure": {"cell": {"a": 5.671, "b": 8.023, "c": 4.01}, "sites": [["Fe", "2a", 0, 0, 0], ["Fe", "4e", 0.25, 0.25, 0], ["Fe", "4h", 0.2509, 0, 0.5], ["Co", "2b", 0.5, 0, 0], ["Co", "4j", 0, 0.2501, 0.5]], "relaxed_in": "r²SCAN", "starting_structure": "a calculated one from the Alexandria database"}, "ground_state": {"method": "r²SCAN", "program": "dft", "energy_above_hull_meV_per_atom": 0, "magnetic_order": "ferromagnetic"}, "notes_on_the_results": {"notes": ["With 2% less and more volume (steps of 0.02 in ln V), and the shape and atoms relaxed, in the same magnetic order, the pressure changes by +4.21 and −3.87 GPa, which is a bulk modulus of 202 GPa. Each 1% of volume changes a by 0.35%, b by 0.33% and c by 0.32%.", "The integral of the spin density's size, which is 2.69 μB per atom, changes by −0.80% when squeezed and by +0.76% when stretched, so d ln m/d ln V is 0.39. The net moment changes by −0.095 and +0.086 μB per formula unit."]}, "run_times": {"this_property": ["r²SCAN relaxation in a fixed cell, 6 runs (8 atoms, 864 k-points, spin-polarised): from 12 s (1 step) to 23 s (3 steps) on 16 vCPUs (AMD EPYC), summing to 1.7 min."]}}